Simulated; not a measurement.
{"formula": "SrAu2SiSe4", "space_group": "I222", "property": "electronic permittivity and Born charges", "method": {"name": "HSE06 perturbation theory, with the ions held, on the structure from r²SCAN+rVV10", "program": "dft", "known_error": "In our tests of HSE06 on 19 crystals without moments, the electronic permittivity was typically 2% from the measured one, and at worst 35% too low."}, "notes": ["The indices and the reflectance, at normal incidence, hold well below the gap and above the vibrations, and the polarisability is by Clausius and Mossotti's relation. A single permittivity is a mean over directions, and the single index and the reflectance follow from the mean electronic permittivity. The principal indices are listed lowest first, and the birefringence is their spread.", "Tensors have x along a and y in the plane of a and b, and a Born tensor is that of the atom at its site's listed position, with a row for each direction of the field.", "The structure's stability wasn't tested in HSE06.", "The values leave out spin–orbit coupling."], "caution": "Some of these results are doubtful; see the notes after them.", "values": {"electronic_permittivity": 6.51, "refractive_index": 2.55, "principal_refractive_indices": [2.377, 2.555, 2.711], "birefringence": 0.334, "reflectance_below_the_gap": 0.191, "electronic_polarisability_Å3_per_formula_unit": 32.0, "electronic_permittivity_tensor": [[7.35, 0, 0], [0, 5.65, 0], [0, 0, 6.53]], "born_charges_e": [{"site": "Sr", "mean": 2.74, "tensor": [[2.2, 0, 0], [0, 3.3, 0], [0, 0, 2.73]]}, {"site": "Au", "mean": 0.53, "tensor": [[0.87, 0, -0.19], [0, 0.02, 0], [-0.23, 0, 0.7]]}, {"site": "Si", "mean": 2.47, "tensor": [[3.15, 0, 0], [0, 2.57, 0], [0, 0, 1.68]]}, {"site": "Se", "mean": -1.57, "tensor": [[-1.77, 0.31, -0.52], [-0.07, -1.48, 0.1], [-0.22, 0.17, -1.46]]}]}, "structure": {"cell": {"a": 6.576, "b": 7.699, "c": 8.185}, "sites": [["Sr", "2a", 0, 0, 0], ["Au", "4h", 0.5, 0.3099, 0], ["Si", "2d", 0, 0.5, 0], ["Se", "8k", 0.1938, 0.3285, 0.1693]], "relaxed_in": "r²SCAN+rVV10", "starting_structure": "a calculated one, made by putting other elements into a structure from the Materials Project or the Crystallography Open Database and relaxing it with the learned potential PET-OMat"}, "ground_state": {"method": "r²SCAN+rVV10", "program": "dft", "energy_above_hull_meV_per_atom": 49, "magnetic_order": "none"}, "notes_on_the_results": {"notes": ["Those differ slightly, which adds to the error of any difference between the runs, and can by itself fail a check.", "The field's k-mesh was a little too coarse. So HSE06's response is corrected by two thirds of the change that r²SCAN shows from that mesh to a converged one, since HSE06's electronic permittivity changed by about that share in our tests. Uncorrected, the mean electronic permittivity is 6.38.", "Where the gap without exact exchange is narrow or closed, as it is here, HSE06's electronic permittivity can be far off.", "The remaining notes are on the crystal's structure and ground state.", "At its size, the gap in r²SCAN+rVV10 is typically 20 to 40% too narrow, by our tests, and can be under half the real one."]}, "run_times": {"this_property": ["HSE06 single point (8 atoms, 45 k-points): 15 s on 16 vCPUs (AMD EPYC).", "HSE06 DFPT permittivity and Born charges with their ground state (8 atoms, 45 k-points): 11 min on 16 vCPUs (AMD EPYC).", "r²SCAN DFPT permittivity and Born charges with their ground state (8 atoms, 45 k-points): 6.0 min on 4 vCPUs (Intel Xeon).", "r²SCAN DFPT permittivity and Born charges with their ground state (8 atoms, 108 k-points, further k-points of its own for the field's response): 81 s on 4 vCPUs (Intel Xeon 6975P-C).", "Together these used 3.6 vCPU-hours."]}}